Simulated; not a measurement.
{"series": "Ions by the loss of SiH3 from Zr(SiH3)X3, in the gas", "what_changes": "the ligand X", "about": "These values are gathered from the members' own records, and the series may have further members that aren't given here. A pair of members is compared in the methods that have both. The methods disagree on it if two put it in opposite orders, each by more than any stated margin, and it's otherwise too close to tell if one is within that margin. Signs are counted likewise. A percentage is null where the mean size is within the margin. Agreement between methods doesn't show that they're right.", "quantities": [{"quantity": "the threshold at 0 K of dissociative attachment, with the electron on what is lost, in eV", "methods_and_checks": ["A threshold is the least energy that an electron has to bring for the parts at rest, with no barrier or resonance calculated, and a negative one means that the step gives out energy. Single points in PySCF, in a triple-zeta basis with diffuse functions (quadruple zeta for CCSD(T)), on ωB97X-D3(BJ) structures, with a shared spin–orbit shift and, unless the value is vertical, zero-point energy. A member may never have been made. Each ion has the lowest form that any start reached. Other isomers weren't searched for, and may lie lower. Thresholds of attachment aren't checked against measurements."], "members": [{"member": "e⁻ + Zr(SiH3)Cl3 → ZrCl3 + SiH3⁻ (X = Cl)", "ωB97M-V": 0.89, "PBE0-D3(BJ)": 1.0, "r²SCAN-D4": 0.96, "B2GP-PLYP-D3(BJ)": 1.17, "CCSD(T)": 0.99}, {"member": "e⁻ + Zr(SiH3)(NMe2)3 → Zr(NMe2)3 + SiH3⁻ (X = NMe2, dimethylamido)", "ωB97M-V": 1.48, "PBE0-D3(BJ)": 1.51, "r²SCAN-D4": 1.42, "B2GP-PLYP-D3(BJ)": 1.71}, {"member": "e⁻ + Zr(SiH3)(OMe)3 → Zr(OMe)3 + SiH3⁻ (X = OMe, methoxo)", "ωB97M-V": 1.24, "PBE0-D3(BJ)": 1.29, "r²SCAN-D4": 1.21, "B2GP-PLYP-D3(BJ)": 1.46}], "agreement": {"margin": 0.05, "all methods": {"on_each_member's_sign": {"agree": 3, "disagree": 0}, "on_each_pair's_order": {"agree": 3, "disagree": 0}}, "PBE0-D3(BJ) against ωB97M-V": {"on_each_member's_sign": {"agree": 3, "disagree": 0}, "on_each_pair's_order": {"agree": 3, "disagree": 0}, "mean_difference": 0.0633, "mean_absolute_difference_as_percent_of_the_mean_size": 5.3, "mean_absolute_difference_in_changes_between_members_as_percent_of_their_mean_size": 13.6}, "r²SCAN-D4 against ωB97M-V": {"on_each_member's_sign": {"agree": 3, "disagree": 0}, "on_each_pair's_order": {"agree": 3, "disagree": 0}, "mean_difference": -0.00667, "mean_absolute_difference_as_percent_of_the_mean_size": 4.4, "mean_absolute_difference_in_changes_between_members_as_percent_of_their_mean_size": 22.0}, "B2GP-PLYP-D3(BJ) against ωB97M-V": {"on_each_member's_sign": {"agree": 3, "disagree": 0}, "on_each_pair's_order": {"agree": 3, "disagree": 0}, "mean_difference": 0.243, "mean_absolute_difference_as_percent_of_the_mean_size": 20.2, "mean_absolute_difference_in_changes_between_members_as_percent_of_their_mean_size": 10.2}}}, {"quantity": "the threshold at 0 K of dissociative ionisation, in eV", "methods_and_checks": ["A threshold is the least energy that an electron has to bring for the parts at rest, with no barrier or resonance calculated, and a negative one means that the step gives out energy. Single points in PySCF, in a triple-zeta basis with diffuse functions (quadruple zeta for CCSD(T)), on ωB97X-D3(BJ) structures, with a shared spin–orbit shift and, unless the value is vertical, zero-point energy. A member may never have been made. Each ion has the lowest form that any start reached. Other isomers weren't searched for, and may lie lower. The check that follows covers only the members that are marked as within it. On 16 measured thresholds of dissociative ionisation (of halomethanes, three hydrides and three carbonyls), ωB97M-V is off by a mean of 0.25 eV (2.1%), which passes the limit of 3% that was set beforehand, as do its trends."], "members": [{"member": "e⁻ + Zr(SiH3)Cl3 → ZrCl3⁺ + SiH3 + 2 e⁻ (X = Cl)", "ωB97M-V": 10.22, "PBE0-D3(BJ)": 10.13, "r²SCAN-D4": 10.0, "B2GP-PLYP-D3(BJ)": 10.25, "CCSD(T)": 10.24}, {"member": "e⁻ + Zr(SiH3)(NMe2)3 → Zr(NMe2)3⁺ + SiH3 + 2 e⁻ (X = NMe2, dimethylamido)", "ωB97M-V": 8.09, "PBE0-D3(BJ)": 7.97, "r²SCAN-D4": 7.84, "B2GP-PLYP-D3(BJ)": 8.02}, {"member": "e⁻ + Zr(SiH3)(OMe)3 → Zr(OMe)3⁺ + SiH3 + 2 e⁻ (X = OMe, methoxo)", "ωB97M-V": 8.56, "PBE0-D3(BJ)": 8.48, "r²SCAN-D4": 8.35, "B2GP-PLYP-D3(BJ)": 8.52}], "agreement": {"margin": 0.05, "all methods": {"on_each_member's_sign": {"agree": 3, "disagree": 0}, "on_each_pair's_order": {"agree": 3, "disagree": 0}}, "PBE0-D3(BJ) against ωB97M-V": {"on_each_member's_sign": {"agree": 3, "disagree": 0}, "on_each_pair's_order": {"agree": 3, "disagree": 0}, "mean_difference": -0.0967, "mean_absolute_difference_as_percent_of_the_mean_size": 1.1, "mean_absolute_difference_in_changes_between_members_as_percent_of_their_mean_size": 1.9}, "r²SCAN-D4 against ωB97M-V": {"on_each_member's_sign": {"agree": 3, "disagree": 0}, "on_each_pair's_order": {"agree": 3, "disagree": 0}, "mean_difference": -0.227, "mean_absolute_difference_as_percent_of_the_mean_size": 2.5, "mean_absolute_difference_in_changes_between_members_as_percent_of_their_mean_size": 1.9}, "B2GP-PLYP-D3(BJ) against ωB97M-V": {"on_each_member's_sign": {"agree": 3, "disagree": 0}, "on_each_pair's_order": {"agree": 3, "disagree": 0}, "mean_difference": -0.0267, "mean_absolute_difference_as_percent_of_the_mean_size": 0.5, "mean_absolute_difference_in_changes_between_members_as_percent_of_their_mean_size": 4.7}}}, {"quantity": "the threshold at 0 K of dissociative attachment, with the electron on what remains, in eV", "methods_and_checks": ["A threshold is the least energy that an electron has to bring for the parts at rest, with no barrier or resonance calculated, and a negative one means that the step gives out energy. Single points in PySCF, in a triple-zeta basis with diffuse functions (quadruple zeta for CCSD(T)), on ωB97X-D3(BJ) structures, with a shared spin–orbit shift and, unless the value is vertical, zero-point energy. A member may never have been made. Each ion has the lowest form that any start reached. Other isomers weren't searched for, and may lie lower. Thresholds of attachment aren't checked against measurements."], "members": [{"member": "e⁻ + Zr(SiH3)Cl3 → ZrCl3⁻ + SiH3 (X = Cl)", "note": "The methods disagree on the spin of ZrCl3⁻: the triplet is lower in PBE0-D3(BJ), by up to 0.02 eV. The relaxed ZrCl3⁻ is taken as the singlet in every method. In the reference determinant of B2GP-PLYP-D3(BJ), ZrCl3⁻ is a mixture of spins (⟨S²⟩ is 0.62, against 0.00 for a pure singlet), which makes B2GP-PLYP-D3(BJ) less sure.", "ωB97M-V": 0.92, "PBE0-D3(BJ)": 1.03, "r²SCAN-D4": 0.94, "B2GP-PLYP-D3(BJ)": 1.12, "CCSD(T)": 0.91}, {"member": "e⁻ + Zr(SiH3)(NMe2)3 → Zr(NMe2)3⁻ + SiH3 (X = NMe2, dimethylamido)", "ωB97M-V": 2.84, "PBE0-D3(BJ)": 2.75, "r²SCAN-D4": 2.63, "B2GP-PLYP-D3(BJ)": 2.74}, {"member": "e⁻ + Zr(SiH3)(OMe)3 → Zr(OMe)3⁻ + SiH3 (X = OMe, methoxo)", "ωB97M-V": 2.43, "PBE0-D3(BJ)": 2.4, "r²SCAN-D4": 2.31, "B2GP-PLYP-D3(BJ)": 2.4}], "agreement": {"margin": 0.05, "all methods": {"on_each_member's_sign": {"agree": 3, "disagree": 0}, "on_each_pair's_order": {"agree": 3, "disagree": 0}}, "PBE0-D3(BJ) against ωB97M-V": {"on_each_member's_sign": {"agree": 3, "disagree": 0}, "on_each_pair's_order": {"agree": 3, "disagree": 0}, "mean_difference": -0.00333, "mean_absolute_difference_as_percent_of_the_mean_size": 3.7, "mean_absolute_difference_in_changes_between_members_as_percent_of_their_mean_size": 10.4}, "r²SCAN-D4 against ωB97M-V": {"on_each_member's_sign": {"agree": 3, "disagree": 0}, "on_each_pair's_order": {"agree": 3, "disagree": 0}, "mean_difference": -0.103, "mean_absolute_difference_as_percent_of_the_mean_size": 5.7, "mean_absolute_difference_in_changes_between_members_as_percent_of_their_mean_size": 12.0}, "B2GP-PLYP-D3(BJ) against ωB97M-V": {"on_each_member's_sign": {"agree": 3, "disagree": 0}, "on_each_pair's_order": {"agree": 3, "disagree": 0}, "mean_difference": 0.0233, "mean_absolute_difference_as_percent_of_the_mean_size": 5.3, "mean_absolute_difference_in_changes_between_members_as_percent_of_their_mean_size": 15.6}}}]}